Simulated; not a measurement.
{"formula": "Mo2Te3Se", "space_group": "Pm", "property": "one free layer's structure and bands, and the energy to peel it off the crystal", "method": {"name": "r²SCAN+rVV10", "program": "dft", "known_error": "In our tests its exfoliation energies lay within the wide scatter of measurements for three crystals and 35% under the one measurement for a fourth, and of gapless layers only graphene has been compared, whose work function it put 0.3 eV too low."}, "notes": ["The layer is polar, so its work functions are for its lower face and then its upper one, by the heights in its structure.", "The layer's values leave out spin–orbit coupling.", "The shortest contact between the crystal's layers is Te–Se.", "The layer was relaxed with about 14 Å of vacuum between its images, keeping its symmetry, and wasn't tested for distortions or unstable vibrations. Its cell is converged to about 0.3% by its stress, with any steps made between relaxations in fixed cells.", "The space group and the ground state are the bulk crystal's, as are the sizes of the errors in the later notes, though their warnings about the method hold for the layer too."], "caution": "Some of these results are doubtful; see the notes after them.", "structure": {"free_layer": {"layer_group_in_its_standard_setting": "pm11", "cell": {"a": 3.399, "b": 6.289, "gamma": 90.0}, "columns": ["element", "x", "y", "height_Å"], "atoms": [["Mo", 0.5, 0.6889, 0.026], ["Mo", 0.0, 0.048, 0.213], ["Te", 0.0, 0.7899, -1.948], ["Te", 0.5, 0.3004, -1.369], ["Te", 0.0, 0.4394, 1.645], ["Se", 0.5, 0.9492, 1.948]], "relaxed_in": "r²SCAN+rVV10"}, "bulk_crystal": {"cell": {"a": 6.31, "b": 3.408, "c": 7.03, "beta": 90.84}, "sites": [["Mo", "1a", 0, 0, 0], ["Mo", "1b", 0.3602, 0.5, 0.0253], ["Te", "1a", 0.2647, 0, 0.3052], ["Te", "1a", 0.607, 0, 0.7964], ["Te", "1b", 0.7516, 0.5, 0.2257], ["Se", "1b", 0.0926, 0.5, 0.7542]], "relaxed_in": "r²SCAN+rVV10", "starting_structure": "a calculated one from the Open Quantum Materials Database"}}, "values": {"exfoliation_energy_meV_per_Å2": 19.7, "exfoliation_energy_meV_per_atom": 71, "exfoliation_energy_from_a_better_stacking_meV_per_Å2": 20.7, "layer_band_gap_eV": 0.0, "layer_states_at_fermi_level_per_eV_per_atom": 0.21, "layer_band_overlap_eV": 0.23, "layer_work_function_eV": [4.56, 4.98], "layer_step_in_vacuum_level_eV": 0.42, "layer_magnetic_order": "none", "layer_thickness_between_outermost_nuclei_Å": 3.9, "layer_strain_when_freed_percent": -0.3, "layer_spacing_in_the_crystal_Å": 7.03, "shortest_contact_between_layers_Å": 3.76}, "ground_state": {"method": "r²SCAN+rVV10", "program": "dft", "energy_above_hull_meV_per_atom": 28, "magnetic_order": "none"}, "notes_on_the_results": {"notes": ["By an estimate from runs of rigid layers, the crystal would gain 1.0 meV/Å² by sliding its layers to another stacking.", "The layer's bands overlap only slightly, and the method makes gaps too narrow, so the real layer may have one.", "The remaining notes are on the crystal's structure and ground state.", "Another structure of this formula, one from the Materials Project in space group P3m1, lies 7 meV per atom below the crystal."]}, "run_times": {"this_property": ["r²SCAN+rVV10 single point, 10 runs (6 atoms): from 17 s (144 k-points, spin-polarised, cell with vacuum) to 41 s (1,440 k-points) on 16 vCPUs (AMD EPYC), summing to 4.2 min.", "r²SCAN+rVV10 single point, 2 runs (6 atoms, 144 k-points, cell with vacuum): 26 to 27 s each on 4 vCPUs (AMD EPYC).", "r²SCAN+rVV10 relaxation in a fixed cell, 4 runs (6 atoms, 144 k-points, cell with vacuum): from 14 s to 17 s (both of those: 5 steps) on 16 vCPUs (AMD EPYC), summing to 62 s.", "r²SCAN+rVV10 single point with band energies, 2 runs (6 atoms, 144 k-points, cell with vacuum): 15 s (bands at 190 k-points) and 18 s (bands at 43 k-points) on 16 vCPUs (AMD EPYC).", "Together these used 97 vCPU-minutes."]}}